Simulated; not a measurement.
{"formula": "La2Rh2In3", "space_group": "C2/m", "property": "plasma frequency and Fermi velocity", "method": {"name": "r²SCAN", "program": "The DFT code and BoltzTraP2 26.3.1", "known_error": "In our tests on 28 metals, its plasma frequencies missed the measured ones by 13% in the median and were mostly too high, most of all in the magnets Fe and FeSn, at 1.7 and 2.6 times the measured."}, "notes": ["BoltzTraP2 interpolated the bands from 988 irreducible k-points. The sums over the Fermi surface are at 300 K, without spin–orbit coupling. The plasma frequency is Drude's, unscreened. All electrons are taken to have one mean free path λ, which isn't calculated. Correlations that make electrons heavier are left out."], "structure": {"cell": {"a": 10.303, "b": 4.508, "c": 7.671, "beta": 112.85}, "sites": [["La", "4i", 0.3587, 0, 0.2186], ["Rh", "4i", 0.3716, 0, 0.7918], ["In", "2a", 0, 0, 0], ["In", "4i", 0.1363, 0, 0.4457]], "relaxed_in": "r²SCAN", "starting_structure": "a calculated one from the Alexandria database"}, "values": {"plasma_frequency_eV": 3.42, "rms_fermi_velocity_1e5_m_per_s": 4.21, "resistivity_times_mean_free_path_1e-16_ohm_m2": 19.0, "lowest_plasma_frequency_eV": 2.9, "highest_plasma_frequency_eV": 3.81, "resistivity_times_mean_free_path_along_best_axis_1e-16_ohm_m2": 16.0, "resistivity_times_mean_free_path_along_worst_axis_1e-16_ohm_m2": 25.4}, "ground_state": {"method": "r²SCAN", "program": "dft", "energy_above_hull_meV_per_atom": 56, "magnetic_order": "none"}, "notes_on_the_results": {"notes": ["The plasma frequency is 3.81 eV along b, 3.50 at 19° from [10−1] and 2.90 along [101], with a root mean square of 3.42. On their own k-mesh, these sums have 0.59 states per eV and atom at the Fermi level.", "The resistivity times λ is 16.0 × 10⁻¹⁶ Ω m² along b, 18.0 at 20° from c and 25.4 at 20° from the normal to the bc plane, with a harmonic mean of 19.0."]}, "run_times": {"this_property": ["r²SCAN single point with band energies, 5 runs (7 atoms, 300 k-points): from 8 s (bands at 137 k-points) to 22 s (bands at 988 k-points) on 16 vCPUs (AMD EPYC), summing to 78 s.", "BoltzTraP2, band interpolation and Boltzmann transport, 3 runs (7 atoms, 5 bands): from 3 s (352 irreducible k-points) to 5 s (988 irreducible k-points) on 4 vCPUs, summing to 12 s.", "Together these used 22 vCPU-minutes."]}}